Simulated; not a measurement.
{"fragment": "CH3CH2CH2", "formula": "C3H7", "face": "D0₂₃-ZrAl₃(110)", "about": "Part of a network of reactions for the thermal atomic layer deposition of ZrAl3 on itself. The slab was cut from the crystal at rev-vdW-DF2's lattice (a = 4.007, c = 17.296 Å), and is 8.6 Å thick, with its lowest 57% of atoms held and Al outermost. In rev-vdW-DF2 it had the lowest surface energy of 26 endings of 5 low-index faces that aren't polar, each in its smallest cell, at chemical potentials midway between those of the film's equilibria with its two neighbouring solids. In rev-vdW-DF2's tests of this slab with Cl, CO and an adatom, a finer k-mesh than the energies' moved an energy of adsorption by up to 0.03 eV (1.9%), a wider cell (where the site was the same) by 0.01 eV (0.7%), and more held layers by 0.05 eV (3.6%), where the percentages are of those energies' mean size. The film is taken to be this form of the crystal, though it may grow in another, or be amorphous.", "method": "Plane-wave PAW DFT. rev-vdW-DF2 made the structures and vibrations, from starts that learned potentials proposed, and r²SCAN+rVV10, optB88-vdW and RPBE are single points on those structures. optB88-vdW is close kin to rev-vdW-DF2, so their agreement shows little, and RPBE has no dispersion, so it binds large fragments too weakly. A star marks what is adsorbed. Each fragment is alone in its cell on a clean face, where a film that grows is crowded and rough. Energies are electronic, with no zero-point energy unless they say so. The slab is Al66Zr18, with its lowest 48 atoms held, in a cell of 1.47 nm² by 27.5 Å, with a dipole correction. Its k-mesh is 2×2 shifted for structures and 3×3 shifted for energies, which are extrapolated from a Gaussian smearing of 0.2 eV. Each energy had a search for lower electronic states. rev-vdW-DF2's also tested for a magnet, and the other methods have spin only where it found one. Free molecules and solids were relaxed in rev-vdW-DF2 too, in cells and meshes of their own, and each method has one cutoff for them and the slab. Atoms count as bonded within 1.22 times the sum of their covalent radii plus 0.1 Å, and hollows of different stacking aren't told apart. Wavenumbers are with the slab held still, so by the reduced mass the stretch of a bond to one of its atoms is too low, by up to about half where that atom is much the lighter.", "search": "The learned potential PET-MAD relaxed 112 starts, which were made by docking it at random sites. It then tried 64 changes to the lowest. Another learned potential relaxed 144 more starts. DFT relaxed 5 of the proposed structures.", "known_errors": ["Against 9 binding energies of H, O and small molecules on Ru, Rh and Ir, derived from measurements, the mean absolute error was 0.33 eV (29% of the mean size) in rev-vdW-DF2, 0.49 (43%) in r²SCAN+rVV10, 0.33 (29%) in optB88-vdW and 0.29 (25%) in RPBE. In rev-vdW-DF2, all of them were too strong. RPBE's error is mostly that of NH₃ and two alkanes, which it binds too weakly or not at all. In rev-vdW-DF2, 7 differences between them of over 0.2 eV (0.61 on average) were 25% off, and 100% had the right sign. So rev-vdW-DF2 missed our pass mark (0.2 eV and 25%, with differences under 50% off and 85% right in sign). Trends between faces are barely tested. No measured case had a halogen, a precursor or a large ligand, or was on Mo or a compound.", "A random 75 early fragments were searched again, about three times as hard and from another seed. In rev-vdW-DF2 that found a state over 0.1 eV lower (3% of a mean formation energy) in 6 of them, by at most 0.8 eV. The larger ones among them had had about 50 to 65 starts on PET-MAD, where later ones have 112."], "formation_energy_eV": {"reaction": "3 CH4(g) → CH3CH2CH2* + 2.5 H2(g)", "rev-vdW-DF2": 1.51, "r²SCAN+rVV10": 1.74, "optB88-vdW": 1.43, "RPBE": 2.31, "range": "0.88 eV, 50% of their mean size (0.31 eV without RPBE)", "signs": "agree"}, "in_rev-vdW-DF2": {"bonded": "C to 1 Al", "bonds_to_the_slab_Å": {"C1–Al(s)": [2.02]}, "own_bonds_Å": {"C1–C4": 1.53, "C4–C7": 1.52}, "bader_charge_e": -0.74, "bader_charges_e": {"C1": -0.63, "C4": 0.06, "C7": 0.02}, "work_function_eV": {"clean": 4.21, "with_it": 4.19}, "largest_move_of_a_slab_atom_Å": 0.27, "poses_and_their_eV_above_it_on_the_structures_mesh": [["C to 1 Al", 0.0], ["C to 1 Al", 0.02]], "structure_Å": "C1 0.00 0.00 2.24; H2 0.36 0.91 2.76; H3 0.79 -0.77 2.38; C4 -1.31 -0.46 2.88; H5 -1.73 -1.33 2.32; H6 -1.13 -0.86 3.89; C7 -2.37 0.63 2.96; H8 -2.00 1.48 3.56; H9 -3.30 0.27 3.41; H10 -2.61 1.03 1.96; Al(s) 0.06 0.41 0.26"}, "run_times": ["a search for a fragment's poses with the learned potential PET-MAD (94 atoms): 414 s on 16 vCPUs (AMD EPYC).", "relaxations with a learned potential, and not DFT (94 atoms): 22 s on one shared H100.", "rev-vdW-DF2 relaxation of a slab, 6 runs (84 to 94 atoms): 34 to 678 s each on 16 vCPUs (AMD EPYC, Intel Xeon).", "rev-vdW-DF2 single point on a slab, with a search for lower electronic states, 3 runs (84 to 94 atoms): 20 to 343 s each on 16 vCPUs (AMD EPYC).", "r²SCAN+rVV10 single point on a slab, with a search for lower electronic states, 2 runs (84 to 94 atoms): 112 to 137 s each on 16 vCPUs (AMD EPYC).", "optB88-vdW single point on a slab, with a search for lower electronic states, 2 runs (84 to 94 atoms): 71 to 98 s each on 16 vCPUs (AMD EPYC, Intel Xeon).", "RPBE single point on a slab, with a search for lower electronic states, 2 runs (84 to 94 atoms): 30 to 38 s each on 16 vCPUs (AMD EPYC).", "rev-vdW-DF2 force constants of an adsorbate by finite differences in the DFT code, 2 runs (94 atoms): 436 to 631 s each on 16 vCPUs (AMD EPYC, Intel Xeon)."]}